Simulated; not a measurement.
{"formula": "MnRhSbO6", "space_group": "C2/c", "property": "plasma frequency and Fermi velocity", "method": {"name": "r²SCAN+U (U = 1.7 eV on Mn)", "program": "The DFT code and BoltzTraP2 26.3.1", "known_error": "In our tests on 28 metals, its plasma frequencies missed the measured ones by 13% in the median and were mostly too high, most of all in the magnets Fe and FeSn, at 1.7 and 2.6 times the measured."}, "notes": ["BoltzTraP2 interpolated the bands from 860 irreducible k-points. The sums over the Fermi surface are at 300 K, without spin–orbit coupling. The plasma frequency is Drude's, unscreened. All electrons are taken to have one mean free path λ, which isn't calculated. Correlations that make electrons heavier are left out.", "These figures depend on the U, and this method can leave a real Mott insulator metallic.", "These are the figures of the magnetic order that is given, and can change much with that order.", "The remaining notes are on the crystal's structure and ground state.", "The magnetic orders were compared without spin–orbit coupling, which is strong on Rh, and can change which is lowest.", "r²SCAN+U can choose the wrong magnetic order, or give one to a crystal that really has none.", "With a U, an order of the d orbitals can distort a crystal far more than it really does."], "caution": "The crystal's structure or ground state is in some doubt; see the notes after the results.", "structure": {"cell": {"a": 5.192, "b": 8.691, "c": 8.707, "beta": 93.17}, "sites": [["Mn", "4a", 0, 0, 0], ["Rh", "4e", 0, 0.3314, 0.25], ["Sb", "4e", 0, 0.6656, 0.25], ["O", "8f", 0.1454, 0.4968, 0.1293], ["O", "8f", 0.163, 0.167, 0.1263], ["O", "8f", 0.1647, 0.1719, 0.6273]], "relaxed_in": "r²SCAN+U (U = 1.7 eV on Mn)", "starting_structure": "a calculated one from the Alexandria database"}, "values": {"plasma_frequency_eV": 1.21, "rms_fermi_velocity_1e5_m_per_s": 1.38, "resistivity_times_mean_free_path_1e-16_ohm_m2": 51.0, "lowest_plasma_frequency_eV": 1.05, "highest_plasma_frequency_eV": 1.33, "resistivity_times_mean_free_path_along_best_axis_1e-16_ohm_m2": 46.7, "resistivity_times_mean_free_path_along_worst_axis_1e-16_ohm_m2": 62.4, "spin_polarisation_of_current_percent": 100}, "ground_state": {"method": "r²SCAN+U", "program": "dft", "energy_above_hull_meV_per_atom": 131, "magnetic_order": "ferrimagnetic"}, "notes_on_the_results": {"notes": ["The plasma frequency is 1.33 eV along b, 1.22 at 4° from the normal to the bc plane and 1.05 at 4° from c, with a root mean square of 1.21.", "The resistivity times λ is 46.7 × 10⁻¹⁶ Ω m² at 14° from the normal to the bc plane, 46.9 along b and 62.4 at 14° from c, with a harmonic mean of 51.0.", "The mean plasma frequency is 1.21 eV for the majority spin and 0.00 eV for the minority spin, which add in squares. In these sums the two spins have 0.32 and 0.00 states per eV and atom. With one relaxation time, the current's spin polarisation is 100%, in favour of the majority spin.", "The remaining notes are on the crystal's structure and ground state.", "The crystal comes out as a metal with its U, which suits insulators: a U favours moments, and an order of charges or orbitals that would open a gap can be missed.", "r²SCAN+U can leave a compound of trivalent Mn without a gap, and in another magnetic order, where the real one is an insulating antiferromagnet.", "The search for its ground state included starts in which octahedra of Mn had been given a Jahn–Teller distortion. Other distortions weren't searched for, so the crystal may be unstable against one.", "Its competing phases had fewer starts in their searches, so one with Mn may have a lower state too, which would raise the energy above the hull."]}, "run_times": {"this_property": ["r²SCAN+U single point with band energies, 6 runs (18 atoms, 600 k-points, spin-polarised): from 39 s (bands at 115 k-points) to 9.3 min (bands at 430 k-points) on 16 vCPUs (Intel Xeon), summing to 19 min.", "BoltzTraP2, band interpolation and Boltzmann transport, 3 runs (18 atoms, 9 bands): from 5 s (115 irreducible k-points) to 12 s (860 irreducible k-points) on 4 vCPUs (AMD EPYC), summing to 24 s.", "Together these used 5.0 vCPU-hours."]}}